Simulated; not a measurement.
{"subject": "Diffusion of In along the Σ5 (001) twist boundary of Cu (fcc)", "series": ["Solutes and the host's own atoms diffusing along the Σ5 (001) twist boundary of Cu (fcc), in which the moving element changes", "Diffusion of In along grain boundaries of Cu (fcc), in which the boundary changes", "Diffusion of In along the Σ5 (001) twist boundary of metals, in which the host changes"], "method": "Plane-wave PAW r²SCAN, at a cutoff of 450 eV, with no spin–orbit coupling, zero-point energy, tunnelling or entropy. The periodic cell has 150 sites and one defect, 8.0 Å from its images. Its size is fixed, as are the atoms at its second boundary, 14.6 Å away on one side and 12.8 Å on the other side. The perfect crystal's cell has 108 sites, and meshes that are about as dense. A learned potential proposed the defect's forms and the hops between them, some of several atoms at once, within about 4.5 Å of the boundary. An optimiser of ours then relaxed on r²SCAN's forces the forms that might be lowest, and the forms and saddles of the lowest routes, aiming at 0.03 eV/Å, on 6 k-points and with a Gaussian smearing of 0.25 eV. Those runs had no spin. It passed by those of the host's hops that the potential, corrected by the case's DFT results, put about 0.3 eV or more under their route's top. Hops in which atoms pass from site to site in a ring round the cell were left out. Each relaxed hop was traced from end to end, in steps that move no atom by more than about 1 Å, so a short one may have no points but its ends and its top. No frequencies were calculated. Each energy is a single point on 33 k-points, with a search for lower electronic states, extrapolated from a smearing of 0.15 eV. There the program solves a few k-points and interpolates to the rest, and the search's trials take a coarser mesh. The other methods are such single points on r²SCAN's deciding structures, on 33 k-points, scaled to their own volume of Cu: PBEsol (360 eV, lengths × 0.9964) and RPBE (360 eV, lengths × 1.0269). Lengths, charges and moments are r²SCAN's. A route is a chain of hops that carries In on without end, at least partly along the named direction, and its migration barrier is its highest point over that defect's lowest form. A guest and its vacancy or extra atom travel together, within about half the cell's width, so routes on which they part are left out. Each activation energy counts from the lowest state in its own cell, so where the boundary binds the mover it can have a higher one than the crystal and still carry more. An activation energy adds the cost of forming that defect from the lowest state of In in the same cell, with the host's atoms taken from or given to the perfect crystal.", "known_errors": "In random cases without a gap, a second search, twice as hard and on another potential, changed the easiest direction's value by 0.03 eV on average (2% of the mean value), and by over 0.1 eV in 4 of 32, and the other direction's by 0.02 eV on average (1% of the mean value), and by over 0.1 eV in 3 of 32. In tests, mostly of metals' grain boundaries, a new search in a cell of about twice the area changed the easiest direction's value by 0.15 eV on average (8% of the mean value), and by over 0.1 eV in 7 of 12, and the other direction's by 0.13 eV on average (6% of the mean value), and by over 0.1 eV in 3 of 11. One ordered boundary or interface at 0 K isn't a real one, which is more disordered and has many routes.", "lab_check": "This sort missed its lab check, of activation energies in metals. Differences between guests in one metal were off by 0.41 eV, or 148% of their measured size. Differences between metals' self-diffusion were off by 0.50 eV, or 54% of their measured size. Most guests' measurements are of the triple product, which includes segregation, and were compared with the route's top over the guest in the perfect crystal. The median of three of our higher-energy boundaries stood for a polycrystal. Each was taken in its easiest direction, though a real polycrystal needs the harder ones too.", "clean_boundary": {"method": "r²SCAN", "crystal": "fcc", "sigma": 5, "disorientation_deg": 36.87, "energy_J_m2": 0.824, "excess_volume_A": 0.3, "work_of_separation_J_m2": 2.66, "roomiest_hole_radius_A": 1.87, "roomiest_hole_radius_in_the_bulk_A": 1.79, "repeat_in_coincidence_cells": 1, "found_by": "A search of 11,328 trials on interatomic potentials, ranked by the learned PET-MAD, varied the grains' slide, the boundary's number of atoms and its repeat, at the crystal's composition. r²SCAN relaxed the lowest candidates, and this is the lowest of those that ended soundly, or the simplest that ties with it. Another form lies within 3% of its energy."}, "doubts": ["Some of these results are doubtful; see the notes after them."], "in_the_perfect_crystal": [{"defect": "In on a site", "searched": {"PET-MAD": {"starts": 5, "forms": 1}, "r²SCAN": {"forms": 1}}, "forms": [{"form": "A", "In": {"neighbours_A": {"Cu": [2.61, 2.61, 2.61, 2.61, 2.61, 2.62, 2.62, 2.62, 2.62, 2.62, 2.62, 2.62]}, "next_atom_beyond_those_A": 3.58, "Voronoi_volume_A3": 12.6, "from_the_nearest_Cu_site_A": 0.0, "Bader_charge_e": 0.42}, "over_the_lowest_form_eV": {"r²SCAN": 0.0}}], "lowest_form_over_the_lowest_state_of_In_here_eV": {"r²SCAN": 0.0, "PBEsol": 0.0, "RPBE": 0.0}}, {"defect": "In in place of Cu, with one Cu vacancy", "searched": {"PET-MAD": {"starts": 20, "forms": 5, "paths": 9}, "r²SCAN": {"forms": 2, "paths": 2, "further_tops_looked_at": 1}}, "forms": [{"form": "A", "In": {"neighbours_A": {"Cu": [2.56, 2.56, 2.56, 2.56, 2.61, 2.61, 2.69, 2.69, 2.69, 2.69, 2.76]}, "next_atom_beyond_those_A": 3.38, "Voronoi_volume_A3": 14.1, "from_the_nearest_Cu_site_A": 0.22, "Bader_charge_e": 0.43}, "emptiest_Cu_site_before_it_was_emptied": {"neighbours_A": {"Cu": [2.53, 2.53, 2.53, 2.53, 2.53, 2.53, 2.53, 2.53, 2.53, 2.53, 2.53, 2.53]}, "next_atom_beyond_those_A": 3.58, "Voronoi_volume_A3": 11.4}, "nearest_atom_to_that_site_now_A": 2.31, "In_to_that_A": 2.31, "over_the_lowest_form_eV": {"r²SCAN": 0.0}}, {"form": "B", "In": {"neighbours_A": {"Cu": [2.61, 2.61, 2.61, 2.61, 2.61, 2.62, 2.62, 2.62, 2.62, 2.62, 2.62, 2.62]}, "next_atom_beyond_those_A": 3.56, "Voronoi_volume_A3": 12.7, "from_the_nearest_Cu_site_A": 0.02, "Bader_charge_e": 0.42}, "emptiest_Cu_site_before_it_was_emptied": {"neighbours_A": {"Cu": [2.53, 2.53, 2.53, 2.53, 2.53, 2.53, 2.53, 2.53, 2.53, 2.53, 2.53, 2.53]}, "next_atom_beyond_those_A": 3.58, "Voronoi_volume_A3": 11.4}, "nearest_atom_to_that_site_now_A": 2.43, "In_to_that_A": 4.36, "over_the_lowest_form_eV": {"r²SCAN": 0.29}}], "lowest_form_over_the_lowest_state_of_In_here_eV": {"r²SCAN": 0.86, "PBEsol": 0.96, "RPBE": 0.75}, "main_hops": [{"hop": 1, "between_forms": ["A", "A"], "atoms_that_move_A": [["In", 2.09]], "In_at_the_top": {"neighbours_A": {"Cu": [2.46, 2.46, 2.46, 2.46, 2.78, 2.79, 2.79, 2.79]}, "next_atom_beyond_those_A": 3.32, "Voronoi_volume_A3": 15.6, "Bader_charge_e": 0.5}, "top_over_its_two_ends_eV": {"r²SCAN": [0.43, 0.43]}, "top_over_the_lowest_form_eV": {"r²SCAN": 0.43}}, {"hop": 2, "between_forms": ["A", "B"], "atoms_that_move_A": [["Cu", 2.42]], "Cu_at_the_top": {"neighbours_A": {"Cu": [2.34, 2.34, 2.34, 2.35]}, "next_atom_beyond_those_A": 2.74, "Voronoi_volume_A3": 14.5, "Bader_charge_e": 0.07}, "top_over_its_two_ends_eV": {"r²SCAN": [0.83, 0.54]}, "top_over_the_lowest_form_eV": {"r²SCAN": 0.83}}], "lowest_route_in_any_direction": {"hops_in_a_repeat": 7, "repeat_A": 2.53, "highest_hop": 2, "migration_barrier_eV": {"r²SCAN": 0.83, "PBEsol": 0.84, "RPBE": 0.71}}}, {"defect": "In as an interstitial, or on a site beside an interstitial Cu atom", "not_calculated": "The learned potential put this defect's forms, and any routes that it found, over 1 eV above another's."}], "at_the_boundary": [{"defect": "In on a site", "searched": {"PET-MAD": {"starts": 36, "forms": 20}, "r²SCAN": {"forms": 5}}, "forms": [{"form": "A", "In": {"height_A": 0.86, "neighbours_A": {"Cu": [2.68, 2.69, 2.69, 2.69, 2.7, 2.7, 2.71, 2.71, 2.71, 2.71, 2.71, 2.71]}, "next_atom_beyond_those_A": 3.49, "Voronoi_volume_A3": 14.2, "from_the_nearest_Cu_site_A": 0.01, "Bader_charge_e": 0.44}, "over_the_lowest_form_eV": {"r²SCAN": 0.0}}, {"form": "B", "In": {"height_A": 0.84, "neighbours_A": {"Cu": [2.68, 2.68, 2.68, 2.69, 2.71, 2.71, 2.71, 2.71, 2.71, 2.72, 2.72, 2.72]}, "next_atom_beyond_those_A": 3.49, "Voronoi_volume_A3": 14.2, "from_the_nearest_Cu_site_A": 0.02, "Bader_charge_e": 0.44}, "over_the_lowest_form_eV": {"r²SCAN": 0.0}}, {"form": "C", "In": {"height_A": 2.63, "neighbours_A": {"Cu": [2.68, 2.68, 2.69, 2.69, 2.69, 2.69, 2.69, 2.7, 2.71, 2.71, 2.71, 2.71]}, "next_atom_beyond_those_A": 3.49, "Voronoi_volume_A3": 14.1, "from_the_nearest_Cu_site_A": 0.25, "Bader_charge_e": 0.44}, "host_atoms_well_off_their_sites": 4, "over_the_lowest_form_eV": {"r²SCAN": 0.03}}], "lowest_form_over_the_lowest_state_of_In_here_eV": {"r²SCAN": 0.0, "PBEsol": 0.0, "RPBE": 0.0}}, {"defect": "In in place of Cu, with one Cu vacancy", "searched": {"PET-MAD": {"starts": 292, "forms": 233, "paths": 189}, "r²SCAN": {"forms": 35, "paths": 39, "further_tops_looked_at": 17}}, "forms": [{"form": "A", "In": {"height_A": 0.17, "neighbours_A": {"Cu": [2.61, 2.63, 2.64, 2.69, 2.73, 2.8, 2.8, 2.94, 3.03, 3.17, 3.18, 3.27]}, "next_atom_beyond_those_A": 3.35, "Voronoi_volume_A3": 16.4, "from_the_nearest_Cu_site_A": 0.99, "Bader_charge_e": 0.48}, "emptiest_Cu_site_before_it_was_emptied": {"height_A": 1.08, "neighbours_A": {"Cu": [2.35, 2.47, 2.47, 2.47, 2.51, 2.51, 2.52, 2.54, 2.61, 2.62]}, "next_atom_beyond_those_A": 3.17, "Voronoi_volume_A3": 12.2}, "nearest_atom_to_that_site_now_A": 1.36, "In_to_that_A": 1.36, "over_the_lowest_form_eV": {"r²SCAN": 0.0}}, {"form": "B", "In": {"height_A": 0.11, "neighbours_A": {"Cu": [2.61, 2.62, 2.65, 2.68, 2.75, 2.79, 2.83, 2.92, 3.06, 3.21, 3.22, 3.24]}, "next_atom_beyond_those_A": 3.39, "Voronoi_volume_A3": 16.4, "from_the_nearest_Cu_site_A": 1.05, "Bader_charge_e": 0.49}, "emptiest_Cu_site_before_it_was_emptied": {"height_A": 1.08, "neighbours_A": {"Cu": [2.35, 2.47, 2.47, 2.47, 2.51, 2.51, 2.52, 2.53, 2.6, 2.61]}, "next_atom_beyond_those_A": 3.19, "Voronoi_volume_A3": 12.2}, "nearest_atom_to_that_site_now_A": 1.3, "In_to_that_A": 1.3, "over_the_lowest_form_eV": {"r²SCAN": 0.02}}, {"form": "C", "In": {"height_A": 0.89, "neighbours_A": {"Cu": [2.49, 2.56, 2.63, 2.67, 2.7, 2.72, 2.72, 2.82, 2.86, 2.87, 3.07, 3.11]}, "next_atom_beyond_those_A": 3.28, "Voronoi_volume_A3": 14.9, "from_the_nearest_Cu_site_A": 0.45, "Bader_charge_e": 0.42}, "emptiest_Cu_site_before_it_was_emptied": {"height_A": 1.08, "neighbours_A": {"Cu": [2.35, 2.47, 2.47, 2.47, 2.51, 2.51, 2.52, 2.54, 2.61, 2.62]}, "next_atom_beyond_those_A": 3.17, "Voronoi_volume_A3": 12.2}, "nearest_atom_to_that_site_now_A": 1.52, "In_to_that_A": 2.22, "host_atoms_well_off_their_sites": 1, "over_the_lowest_form_eV": {"r²SCAN": 0.24}}, {"form": "D", "In": {"height_A": 0.89, "neighbours_A": {"Cu": [2.48, 2.56, 2.63, 2.69, 2.7, 2.71, 2.72, 2.82, 2.86, 2.87, 3.08, 3.12]}, "next_atom_beyond_those_A": 3.3, "Voronoi_volume_A3": 14.9, "from_the_nearest_Cu_site_A": 0.44, "Bader_charge_e": 0.42}, "emptiest_Cu_site_before_it_was_emptied": {"height_A": 1.08, "neighbours_A": {"Cu": [2.35, 2.47, 2.47, 2.47, 2.51, 2.51, 2.52, 2.53, 2.6, 2.61]}, "next_atom_beyond_those_A": 3.19, "Voronoi_volume_A3": 12.2}, "nearest_atom_to_that_site_now_A": 1.46, "In_to_that_A": 2.23, "host_atoms_well_off_their_sites": 1, "over_the_lowest_form_eV": {"r²SCAN": 0.25}}], "lowest_form_over_the_lowest_state_of_In_here_eV": {"r²SCAN": 0.29, "PBEsol": 0.3, "RPBE": 0.23}, "main_hops": [{"hop": 1, "between_forms": ["one that isn't listed", "one that isn't listed"], "atoms_that_move_A": [["Cu", 2.21], ["Cu", 2.16], ["Cu", 1.42], ["In", 1.24]], "In_at_the_top": {"height_A": 0.83, "neighbours_A": {"Cu": [2.5, 2.59, 2.65, 2.67, 2.7, 2.71, 2.73, 2.8, 2.82, 2.82, 2.85, 3.09]}, "next_atom_beyond_those_A": 3.25, "Voronoi_volume_A3": 14.5, "Bader_charge_e": 0.44}, "top_over_the_lowest_form_eV": {"r²SCAN": 0.56}}, {"hop": 2, "between_forms": ["one that isn't listed", "B"], "atoms_that_move_A": [["Cu", 2.15], ["Cu", 2.13], ["Cu", 1.37], ["In", 1.0]], "In_at_the_top": {"height_A": 0.86, "neighbours_A": {"Cu": [2.5, 2.58, 2.65, 2.67, 2.7, 2.72, 2.72, 2.8, 2.82, 2.82, 2.87, 3.09]}, "next_atom_beyond_those_A": 3.26, "Voronoi_volume_A3": 14.5, "Bader_charge_e": 0.44}, "top_over_the_lowest_form_eV": {"r²SCAN": 0.56}}, {"hop": 3, "between_forms": ["A", "D"], "atoms_that_move_A": [["Cu", 2.22], ["Cu", 2.15], ["Cu", 1.4], ["In", 1.3]], "In_at_the_top": {"height_A": 0.83, "neighbours_A": {"Cu": [2.5, 2.59, 2.65, 2.68, 2.7, 2.72, 2.73, 2.8, 2.82, 2.83, 2.84, 3.1]}, "next_atom_beyond_those_A": 3.26, "Voronoi_volume_A3": 14.5, "Bader_charge_e": 0.44}, "top_over_its_two_ends_eV": {"r²SCAN": [0.57, 0.33]}, "top_over_the_lowest_form_eV": {"r²SCAN": 0.57}}, {"hop": 4, "between_forms": ["C", "B"], "atoms_that_move_A": [["Cu", 2.21], ["Cu", 2.16], ["Cu", 1.43], ["In", 1.23]], "In_at_the_top": {"height_A": 0.82, "neighbours_A": {"Cu": [2.5, 2.59, 2.65, 2.68, 2.7, 2.71, 2.73, 2.8, 2.83, 2.83, 2.85, 3.08]}, "next_atom_beyond_those_A": 3.26, "Voronoi_volume_A3": 14.5, "Bader_charge_e": 0.44}, "top_over_its_two_ends_eV": {"r²SCAN": [0.34, 0.55]}, "top_over_the_lowest_form_eV": {"r²SCAN": 0.58}}, {"hop": 5, "between_forms": ["one that isn't listed", "one that isn't listed"], "atoms_that_move_A": [["Cu", 2.16], ["Cu", 2.15], ["Cu", 1.4], ["In", 1.01]], "In_at_the_top": {"height_A": 0.86, "neighbours_A": {"Cu": [2.5, 2.58, 2.65, 2.67, 2.71, 2.71, 2.72, 2.8, 2.82, 2.82, 2.87, 3.1]}, "next_atom_beyond_those_A": 3.27, "Voronoi_volume_A3": 14.5, "Bader_charge_e": 0.43}, "top_over_the_lowest_form_eV": {"r²SCAN": 0.58}}, {"hop": 6, "between_forms": ["one that isn't listed", "one that isn't listed"], "atoms_that_move_A": [["Cu", 1.87], ["Cu", 1.13], ["Cu", 1.04]], "Cu_at_the_top": {"height_A": 0.14, "neighbours_A": {"Cu": [2.46, 2.48, 2.55, 2.55, 2.56, 2.59, 2.59, 2.61]}, "next_atom_beyond_those_A": 3.0, "Voronoi_volume_A3": 14.1, "Bader_charge_e": 0.06}, "top_over_the_lowest_form_eV": {"r²SCAN": 0.58}}], "lowest_route_along_[310]": {"hops_in_a_repeat": 16, "repeat_A": {"[310]": 5.65, "[-130]": 0.0}, "highest_hop": 5, "migration_barrier_eV": {"r²SCAN": 0.58, "PBEsol": 0.61, "RPBE": 0.51}}, "lowest_route_along_[-130]": {"hops_in_a_repeat": 17, "repeat_A": {"[310]": 0.0, "[-130]": 5.65}, "highest_hop": 6, "migration_barrier_eV": {"r²SCAN": 0.58, "PBEsol": 0.62, "RPBE": 0.51}}}, {"defect": "In as an interstitial, or on a site beside an interstitial Cu atom", "searched": {"PET-MAD": {"starts": 258, "forms": 225, "paths": 1429}, "r²SCAN": {"forms": 30, "paths": 21, "further_tops_looked_at": 61}}, "forms": [{"form": "A", "In": {"height_A": 0.89, "neighbours_A": {"Cu": [2.68, 2.68, 2.68, 2.68, 2.71, 2.72, 2.72, 2.72, 2.72, 2.72, 2.72, 2.73]}, "next_atom_beyond_those_A": 3.45, "Voronoi_volume_A3": 14.5, "from_the_nearest_Cu_site_A": 0.03, "Bader_charge_e": 0.46}, "Cu_atom_farthest_off_a_site": {"height_A": 0.88, "neighbours_A": {"Cu": [2.26, 2.33, 2.33, 2.42, 2.42, 2.46, 2.46, 2.61, 2.61]}, "next_atom_beyond_those_A": 3.04, "Voronoi_volume_A3": 11.5, "from_the_nearest_Cu_site_A": 1.14}, "In_to_that_A": 4.52, "host_atoms_well_off_their_sites": 6, "over_the_lowest_form_eV": {"r²SCAN": 0.0}}, {"form": "B", "In": {"height_A": 0.89, "neighbours_A": {"Cu": [2.68, 2.68, 2.68, 2.68, 2.71, 2.71, 2.72, 2.72, 2.72, 2.72, 2.72, 2.72]}, "next_atom_beyond_those_A": 3.46, "Voronoi_volume_A3": 14.5, "from_the_nearest_Cu_site_A": 0.03, "Bader_charge_e": 0.46}, "Cu_atom_farthest_off_a_site": {"height_A": 0.89, "neighbours_A": {"Cu": [2.26, 2.33, 2.33, 2.42, 2.42, 2.46, 2.47, 2.61, 2.61]}, "next_atom_beyond_those_A": 3.05, "Voronoi_volume_A3": 11.5, "from_the_nearest_Cu_site_A": 1.13}, "In_to_that_A": 4.53, "host_atoms_well_off_their_sites": 6, "over_the_lowest_form_eV": {"r²SCAN": 0.01}}, {"form": "C", "In": {"height_A": 0.89, "neighbours_A": {"Cu": [2.68, 2.68, 2.68, 2.68, 2.71, 2.72, 2.72, 2.72, 2.72, 2.72, 2.72, 2.72]}, "next_atom_beyond_those_A": 3.46, "Voronoi_volume_A3": 14.5, "from_the_nearest_Cu_site_A": 0.03, "Bader_charge_e": 0.46}, "Cu_atom_farthest_off_a_site": {"height_A": 0.89, "neighbours_A": {"Cu": [2.27, 2.33, 2.33, 2.42, 2.42, 2.45, 2.46, 2.6, 2.61]}, "next_atom_beyond_those_A": 3.06, "Voronoi_volume_A3": 11.5, "from_the_nearest_Cu_site_A": 1.14}, "In_to_that_A": 4.51, "host_atoms_well_off_their_sites": 6, "over_the_lowest_form_eV": {"r²SCAN": 0.01}}, {"form": "D", "In": {"height_A": 0.9, "neighbours_A": {"Cu": [2.5, 2.57, 2.6, 2.6, 2.61, 2.61, 2.74, 2.76, 2.76, 2.8, 2.96, 3.1]}, "next_atom_beyond_those_A": 3.26, "Voronoi_volume_A3": 14.0, "from_the_nearest_Cu_site_A": 0.62, "Bader_charge_e": 0.44}, "Cu_atom_farthest_off_a_site": {"height_A": 0.48, "neighbours_A": {"Cu": [2.26, 2.27, 2.32, 2.41, 2.43, 2.43, 2.55, 2.61, 2.87], "In": [2.57]}, "next_atom_beyond_those_A": 3.37, "Voronoi_volume_A3": 11.2, "from_the_nearest_Cu_site_A": 1.77}, "In_to_that_A": 2.57, "host_atoms_well_off_their_sites": 5, "over_the_lowest_form_eV": {"r²SCAN": 0.51}}, {"form": "E", "In": {"height_A": 0.87, "neighbours_A": {"Cu": [2.5, 2.57, 2.59, 2.6, 2.61, 2.62, 2.74, 2.75, 2.77, 2.8, 2.98, 3.09]}, "next_atom_beyond_those_A": 3.25, "Voronoi_volume_A3": 14.0, "from_the_nearest_Cu_site_A": 0.48, "Bader_charge_e": 0.44}, "Cu_atom_farthest_off_a_site": {"height_A": 0.59, "neighbours_A": {"Cu": [2.25, 2.28, 2.37, 2.42, 2.45, 2.46, 2.51, 2.57, 2.7, 2.79]}, "next_atom_beyond_those_A": 3.08, "Voronoi_volume_A3": 11.5, "from_the_nearest_Cu_site_A": 1.4}, "In_to_that_A": 3.25, "host_atoms_well_off_their_sites": 3, "over_the_lowest_form_eV": {"r²SCAN": 0.53}}, {"form": "F", "In": {"height_A": 0.93, "neighbours_A": {"Cu": [2.53, 2.53, 2.58, 2.63, 2.66, 2.68, 2.7, 2.72, 2.74, 2.74, 2.75, 2.95, 3.05]}, "next_atom_beyond_those_A": 3.45, "Voronoi_volume_A3": 13.6, "from_the_nearest_Cu_site_A": 0.48, "Bader_charge_e": 0.43}, "Cu_atom_farthest_off_a_site": {"height_A": 0.47, "neighbours_A": {"Cu": [2.25, 2.33, 2.34, 2.39, 2.39, 2.4, 2.57, 2.58, 2.59, 2.68]}, "next_atom_beyond_those_A": 3.3, "Voronoi_volume_A3": 11.1, "from_the_nearest_Cu_site_A": 1.66}, "In_to_that_A": 4.03, "host_atoms_well_off_their_sites": 6, "over_the_lowest_form_eV": {"r²SCAN": 0.65}}, {"form": "G", "In": {"height_A": 0.84, "neighbours_A": {"Cu": [2.52, 2.53, 2.57, 2.64, 2.66, 2.68, 2.69, 2.73, 2.74, 2.75, 2.75, 2.96, 3.06]}, "next_atom_beyond_those_A": 3.44, "Voronoi_volume_A3": 13.6, "from_the_nearest_Cu_site_A": 0.69, "Bader_charge_e": 0.43}, "Cu_atom_farthest_off_a_site": {"height_A": 0.59, "neighbours_A": {"Cu": [2.25, 2.27, 2.36, 2.37, 2.44, 2.44, 2.49, 2.51, 2.72]}, "next_atom_beyond_those_A": 2.95, "Voronoi_volume_A3": 11.4, "from_the_nearest_Cu_site_A": 1.37}, "In_to_that_A": 3.73, "host_atoms_well_off_their_sites": 2, "over_the_lowest_form_eV": {"r²SCAN": 0.67}}], "lowest_form_over_the_lowest_state_of_In_here_eV": {"r²SCAN": 0.59, "PBEsol": 0.62, "RPBE": 0.52}, "main_hops": [{"hop": 1, "between_forms": ["one that isn't listed", "one that isn't listed"], "atoms_that_move_A": [["Cu", 1.59], ["Cu", 1.42], ["Cu", 1.4], ["Cu", 1.23], ["Cu", 1.22], ["Cu", 0.82]], "Cu_at_the_top": {"height_A": 0.85, "neighbours_A": {"Cu": [2.4, 2.41, 2.42, 2.42, 2.45, 2.45, 2.46, 2.52, 2.7]}, "next_atom_beyond_those_A": 3.2, "Voronoi_volume_A3": 12.4, "Bader_charge_e": 0.0}, "top_over_the_lowest_form_eV": {"r²SCAN": 0.9}}, {"hop": 2, "between_forms": ["one that isn't listed", "one that isn't listed"], "atoms_that_move_A": [["Cu", 1.62], ["Cu", 1.52], ["Cu", 1.3], ["In", 1.1]], "In_at_the_top": {"height_A": 0.92, "neighbours_A": {"Cu": [2.49, 2.52, 2.52, 2.56, 2.57, 2.62, 2.69, 2.89, 2.98, 3.04, 3.05]}, "next_atom_beyond_those_A": 3.16, "Voronoi_volume_A3": 14.2, "Bader_charge_e": 0.41}, "top_over_the_lowest_form_eV": {"r²SCAN": 0.93}}, {"hop": 3, "between_forms": ["one that isn't listed", "one that isn't listed"], "atoms_that_move_A": [["In", 1.64], ["Cu", 1.49], ["Cu", 1.48], ["Cu", 1.37], ["Cu", 1.22]], "In_at_the_top": {"height_A": 0.95, "neighbours_A": {"Cu": [2.52, 2.52, 2.53, 2.55, 2.58, 2.63, 2.76, 2.8, 2.82, 2.94]}, "next_atom_beyond_those_A": 3.16, "Voronoi_volume_A3": 14.4, "Bader_charge_e": 0.42}, "top_over_the_lowest_form_eV": {"r²SCAN": 0.93}}, {"hop": 4, "between_forms": ["one that isn't listed", "one that isn't listed"], "atoms_that_move_A": [["Cu", 1.62], ["Cu", 1.53], ["Cu", 1.31], ["In", 1.12]], "In_at_the_top": {"height_A": 0.91, "neighbours_A": {"Cu": [2.5, 2.51, 2.53, 2.56, 2.56, 2.62, 2.7, 2.95, 3.0, 3.02, 3.08, 3.17, 3.21, 3.22]}, "next_atom_beyond_those_A": 3.84, "Voronoi_volume_A3": 14.3, "Bader_charge_e": 0.41}, "top_over_the_lowest_form_eV": {"r²SCAN": 0.96}}, {"hop": 5, "between_forms": ["F", "E"], "atoms_that_move_A": [["In", 1.99], ["Cu", 1.9], ["Cu", 1.42], ["Cu", 1.35], ["Cu", 0.9]], "In_at_the_top": {"height_A": 0.92, "neighbours_A": {"Cu": [2.53, 2.53, 2.54, 2.54, 2.63, 2.64, 2.68, 2.7, 2.93, 2.95]}, "next_atom_beyond_those_A": 3.4, "Voronoi_volume_A3": 14.7, "Bader_charge_e": 0.48}, "top_over_its_two_ends_eV": {"r²SCAN": [0.32, 0.44]}, "top_over_the_lowest_form_eV": {"r²SCAN": 0.97}}, {"hop": 6, "between_forms": ["D", "G"], "atoms_that_move_A": [["In", 1.98], ["Cu", 1.9], ["Cu", 1.4], ["Cu", 1.37], ["Cu", 0.91]], "In_at_the_top": {"height_A": 0.85, "neighbours_A": {"Cu": [2.52, 2.53, 2.54, 2.54, 2.63, 2.64, 2.69, 2.69, 2.94, 2.96]}, "next_atom_beyond_those_A": 3.38, "Voronoi_volume_A3": 14.7, "Bader_charge_e": 0.48}, "top_over_its_two_ends_eV": {"r²SCAN": [0.46, 0.31]}, "top_over_the_lowest_form_eV": {"r²SCAN": 0.98}}], "lowest_route_along_[310]": {"hops_in_a_repeat": 14, "repeat_A": {"[310]": 5.65, "[-130]": 5.65}, "highest_hop": 6, "migration_barrier_eV": {"r²SCAN": 0.98, "PBEsol": 0.99, "RPBE": 0.82}}, "lowest_route_along_[-130]": {"hops_in_a_repeat": 13, "repeat_A": {"[310]": 0.0, "[-130]": 5.65}, "highest_hop": 5, "migration_barrier_eV": {"r²SCAN": 0.97, "PBEsol": 0.98, "RPBE": 0.81}}}], "result": {"in the perfect crystal": {"carried_in_r²SCAN_by": "In in place of Cu, with one Cu vacancy", "activation_energy_eV": {"r²SCAN": 1.69, "PBEsol": 1.79, "RPBE": 1.46}}, "along [310]": {"carried_in_r²SCAN_by": "In in place of Cu, with one Cu vacancy", "activation_energy_eV": {"r²SCAN": 0.87, "PBEsol": 0.91, "RPBE": 0.73}}, "along [-130]": {"carried_in_r²SCAN_by": "In in place of Cu, with one Cu vacancy", "activation_energy_eV": {"r²SCAN": 0.88, "PBEsol": 0.92, "RPBE": 0.74}}, "segregation_energy_eV_negative_if_bound": {"r²SCAN": -0.7, "PBEsol": -0.72, "RPBE": -0.6}, "easiest_top_over_the_lowest_state_in_the_perfect_crystal_eV": {"r²SCAN": 0.17, "PBEsol": 0.19, "RPBE": 0.14}, "easiest_direction_less_the_perfect_crystal_eV": {"r²SCAN": -0.82, "PBEsol": -0.89, "RPBE": -0.73}, "agreement": "The methods agree on the sign. In r²SCAN, PBEsol and RPBE the activation energy is lower along the boundary. They span 0.16 eV, or 18% of the largest.", "with_the_segregation_energy_counted": {"about": "That difference plus the segregation energy is the change in the activation energy of the flux of In, while it's dilute and in equilibrium with the perfect crystal. A strongly bound one soon fills its sites, and then gains less.", "easiest_direction_less_the_perfect_crystal_eV": {"r²SCAN": -1.53, "PBEsol": -1.6, "RPBE": -1.33}, "agreement": "The methods agree on the sign. In r²SCAN, PBEsol and RPBE that flux has a lower activation energy along the boundary. They span 0.27 eV, or 17% of the largest."}, "log10_rates": {"about": "The common logarithm of (kT/h) exp(−E/kT), per second, with that activation energy as E. The prefactor is assumed, and entropies and correlation are left out, so it may be off by a few powers of ten.", "at_100_C": {"easiest direction": {"r²SCAN": 1.1, "PBEsol": 0.6, "RPBE": 3.0, "spread": 2.4}, "perfect crystal": {"r²SCAN": -9.9, "PBEsol": -11.3, "RPBE": -6.8, "spread": 4.5}}, "at_400_C": {"easiest direction": {"r²SCAN": 6.6, "PBEsol": 6.3, "RPBE": 7.7, "spread": 1.4}, "perfect crystal": {"r²SCAN": 0.5, "PBEsol": -0.3, "RPBE": 2.2, "spread": 2.5}}}}, "structures": {"of": "In in place of Cu, with one Cu vacancy, at the boundary, relaxed in r²SCAN", "cell_A": [[5.6536, 5.6536, 0.0], [-5.6536, 5.6536, 0.0], [-2.8221, -0.5261, 27.4167]], "boundary_at_z_A": 13.71, "symbols": "Cu Cu Cu Cu Cu Cu Cu Cu Cu Cu Cu Cu Cu Cu Cu Cu Cu Cu Cu Cu Cu Cu Cu Cu Cu Cu Cu Cu Cu Cu Cu Cu Cu Cu Cu Cu Cu Cu Cu Cu Cu Cu Cu Cu Cu Cu Cu Cu Cu Cu Cu Cu Cu Cu Cu Cu Cu Cu Cu Cu Cu Cu Cu Cu Cu Cu Cu Cu Cu Cu Cu Cu Cu Cu Cu Cu Cu Cu Cu Cu Cu Cu Cu Cu Cu Cu Cu Cu Cu Cu Cu Cu Cu Cu Cu Cu Cu Cu Cu Cu Cu Cu Cu Cu Cu Cu Cu Cu Cu Cu Cu Cu Cu Cu Cu Cu Cu Cu Cu Cu Cu Cu Cu Cu Cu Cu Cu Cu Cu Cu Cu Cu Cu Cu Cu Cu Cu Cu Cu Cu Cu Cu Cu Cu Cu Cu Cu Cu In", "lowest_form_A": [[1.96, 0.35, 0.18], [5.44, 4.82, 0.18], [0.78, 2.52, 0.18], [4.26, 1.34, 0.19], [-1.39, 2.63, 25.44], [-0.22, 4.8, 25.44], [0.78, 1.45, 25.44], [1.96, 3.62, 25.45], [-2.54, 0.31, 25.66], [0.28, 3.14, 27.38], [1.96, 6.0, 0.18], [5.44, 10.48, 0.18], [0.78, 8.18, 0.18], [4.26, 7.0, 0.19], [-1.39, 8.29, 25.44], [-0.22, 10.46, 25.44], [0.78, 7.11, 25.44], [1.96, 9.28, 25.45], [-2.54, 5.96, 25.66], [0.28, 8.8, 27.38], [1.42, 4.21, 1.93], [2.53, 1.98, 1.93], [3.64, 5.33, 1.92], [4.76, 3.1, 1.92], [0.26, 0.83, 1.99], [-0.32, 4.76, 3.73], [4.2, 1.38, 3.73], [0.81, 2.52, 3.73], [1.95, 0.25, 3.73], [3.07, 3.64, 3.74], [0.23, 0.8, 5.52], [2.49, 1.93, 5.53], [4.75, 3.06, 5.54], [1.36, 4.19, 5.53], [3.62, 5.32, 5.53], [4.17, 1.34, 7.32], [1.9, 0.22, 7.32], [0.77, 2.48, 7.32], [3.03, 3.61, 7.32], [-0.35, 4.74, 7.32], [2.45, 1.89, 9.11], [3.57, 5.3, 9.12], [1.32, 4.15, 9.12], [-0.94, 3.01, 9.12], [0.19, 0.78, 9.13], [-0.41, 4.7, 10.86], [2.98, 3.55, 10.92], [0.73, 2.43, 10.94], [1.91, 0.21, 10.94], [4.12, 1.32, 10.91], [1.15, 4.14, 12.65], [0.17, 0.71, 12.66], [3.54, 5.16, 12.69], [2.52, 1.91, 12.85], [-0.15, 5.02, 14.69], [1.01, 1.48, 14.79], [2.16, 3.78, 14.75], [3.19, 0.39, 14.83], [-3.5, 3.76, 14.76], [1.47, -0.22, 16.52], [0.36, 3.22, 16.48], [-0.76, 0.95, 16.49], [3.77, 4.36, 16.53], [2.61, 2.08, 16.6], [3.17, 0.35, 18.33], [0.9, 1.49, 18.31], [2.04, 3.77, 18.32], [-1.33, 2.62, 18.32], [-0.21, 4.87, 18.33], [2.59, 2.04, 20.1], [-1.93, 4.3, 20.12], [1.46, -0.22, 20.11], [-0.8, 0.92, 20.12], [0.33, 3.17, 20.13], [3.14, 0.34, 21.9], [2.02, 3.73, 21.91], [0.88, 1.46, 21.91], [-1.39, 2.6, 21.91], [-0.25, 4.86, 21.91], [0.3, 3.15, 23.64], [-0.86, 0.87, 23.7], [-1.97, 4.3, 23.71], [1.46, -0.24, 23.71], [2.57, 1.99, 23.71], [1.42, 9.87, 1.92], [2.53, 7.64, 1.93], [3.64, 10.98, 1.92], [4.76, 8.75, 1.92], [0.26, 6.48, 1.99], [-0.32, 10.42, 3.73], [4.2, 7.03, 3.73], [0.81, 8.17, 3.73], [1.95, 5.9, 3.73], [3.07, 9.29, 3.74], [0.22, 6.45, 5.52], [2.49, 7.58, 5.53], [4.75, 8.71, 5.53], [1.36, 9.85, 5.53], [3.62, 10.97, 5.53], [4.17, 7.0, 7.32], [1.9, 5.87, 7.32], [0.78, 8.13, 7.32], [3.04, 9.26, 7.32], [-0.36, 10.4, 7.33], [2.46, 7.54, 9.11], [3.58, 10.94, 9.11], [1.33, 9.82, 9.11], [-0.95, 8.68, 9.11], [0.2, 6.42, 9.1], [-0.4, 10.39, 10.85], [3.02, 9.2, 10.9], [0.76, 8.1, 10.87], [1.86, 5.83, 10.93], [4.11, 6.98, 10.96], [1.29, 9.83, 12.61], [-0.87, 8.71, 12.62], [0.08, 6.41, 12.67], [3.62, 10.76, 12.7], [2.33, 7.51, 12.75], [-0.25, 10.48, 14.59], [0.92, 7.27, 14.77], [3.14, 6.14, 14.8], [-1.38, 8.21, 14.83], [1.49, 5.48, 16.53], [0.35, 8.88, 16.54], [-0.76, 6.58, 16.58], [3.79, 9.97, 16.53], [2.63, 7.75, 16.57], [3.18, 6.02, 18.32], [0.91, 7.15, 18.34], [2.04, 9.41, 18.33], [-1.35, 8.29, 18.34], [-0.22, 10.55, 18.33], [2.6, 7.7, 20.11], [-1.93, 9.97, 20.11], [1.46, 5.44, 20.11], [-0.8, 6.57, 20.11], [0.33, 8.83, 20.13], [3.14, 5.99, 21.9], [2.02, 9.38, 21.91], [0.88, 7.11, 21.9], [-1.39, 8.25, 21.9], [-0.25, 10.52, 21.91], [0.3, 8.8, 23.64], [-0.86, 6.53, 23.7], [-1.97, 9.95, 23.71], [1.46, 5.42, 23.71], [2.57, 7.64, 23.71], [-1.12, 2.74, 13.88]], "top_of_the_easiest_route_A": [[1.96, 0.35, 0.18], [5.44, 4.82, 0.18], [0.78, 2.52, 0.18], [4.26, 1.34, 0.19], [-1.39, 2.63, 25.44], [-0.22, 4.8, 25.44], [0.78, 1.45, 25.44], [1.96, 3.62, 25.45], [-2.54, 0.31, 25.66], [0.28, 3.14, 27.38], [1.96, 6.0, 0.18], [5.44, 10.48, 0.18], [0.78, 8.18, 0.18], [4.26, 7.0, 0.19], [-1.39, 8.29, 25.44], [-0.22, 10.46, 25.44], [0.78, 7.11, 25.44], [1.96, 9.28, 25.45], [-2.54, 5.96, 25.66], [0.28, 8.8, 27.38], [1.47, 4.24, 1.92], [2.59, 2.01, 1.92], [3.7, 5.35, 1.92], [4.81, 3.13, 1.93], [0.32, 0.86, 1.98], [-0.22, 4.82, 3.72], [4.3, 1.43, 3.73], [0.91, 2.57, 3.72], [2.05, 0.3, 3.72], [3.17, 3.69, 3.74], [0.38, 0.87, 5.5], [2.64, 2.0, 5.51], [4.91, 3.14, 5.52], [1.51, 4.27, 5.52], [3.78, 5.4, 5.52], [4.36, 1.45, 7.3], [2.11, 0.32, 7.31], [0.98, 2.57, 7.3], [3.24, 3.71, 7.3], [-0.16, 4.84, 7.31], [2.7, 2.03, 9.1], [3.83, 5.41, 9.09], [1.58, 4.28, 9.06], [-0.69, 3.13, 9.08], [0.45, 0.89, 9.12], [-0.06, 4.85, 10.77], [3.24, 3.73, 10.92], [1.03, 2.6, 10.9], [2.23, 0.38, 10.92], [4.45, 1.53, 10.9], [1.4, 4.68, 12.74], [-0.56, 3.09, 12.72], [0.44, 0.79, 12.6], [3.83, 5.37, 12.64], [2.66, 2.19, 12.78], [-0.34, 4.64, 14.7], [0.56, 1.64, 14.78], [1.96, 3.64, 14.79], [-1.72, 2.53, 14.79], [1.18, -0.32, 16.57], [0.13, 3.13, 16.6], [-1.03, 0.86, 16.52], [3.58, 4.27, 16.51], [2.42, 1.97, 16.57], [2.99, 0.26, 18.32], [0.72, 1.41, 18.33], [1.88, 3.67, 18.33], [-1.54, 2.54, 18.35], [-0.41, 4.81, 18.34], [2.45, 1.97, 20.12], [-2.07, 4.24, 20.12], [1.32, -0.28, 20.12], [-0.94, 0.85, 20.13], [0.19, 3.11, 20.12], [3.04, 0.29, 21.9], [1.92, 3.68, 21.91], [0.78, 1.41, 21.91], [-1.48, 2.55, 21.91], [-0.35, 4.82, 21.91], [0.25, 3.12, 23.65], [-0.91, 0.85, 23.71], [-2.02, 4.28, 23.71], [1.4, -0.26, 23.71], [2.52, 1.96, 23.71], [1.47, 9.89, 1.91], [2.59, 7.66, 1.92], [3.7, 11.01, 1.92], [4.81, 8.78, 1.92], [0.32, 6.51, 1.98], [-0.22, 10.47, 3.72], [4.3, 7.09, 3.72], [0.92, 8.22, 3.72], [2.05, 5.95, 3.72], [3.17, 9.35, 3.73], [0.38, 6.53, 5.51], [2.64, 7.66, 5.52], [4.9, 8.79, 5.52], [1.51, 9.93, 5.52], [3.77, 11.05, 5.52], [4.37, 7.1, 7.3], [2.11, 5.98, 7.3], [0.98, 8.24, 7.3], [3.24, 9.37, 7.31], [-0.14, 10.5, 7.32], [2.7, 7.68, 9.09], [3.84, 11.08, 9.1], [1.6, 9.94, 9.12], [-0.7, 8.81, 9.09], [0.44, 6.57, 9.08], [-0.11, 10.48, 10.85], [3.35, 9.36, 10.92], [1.05, 8.23, 10.89], [2.14, 6.01, 10.85], [4.4, 7.11, 10.91], [1.67, 9.97, 12.58], [-0.56, 8.84, 12.68], [0.45, 6.8, 13.83], [4.23, 11.12, 12.58], [2.66, 7.62, 12.74], [-0.38, 10.54, 14.61], [1.53, 8.86, 14.68], [2.76, 6.0, 14.7], [-1.46, 8.19, 14.79], [1.27, 5.35, 16.53], [0.11, 8.73, 16.6], [-0.94, 6.44, 16.48], [3.49, 9.85, 16.56], [2.35, 7.59, 16.6], [2.99, 5.92, 18.35], [0.71, 7.04, 18.35], [1.84, 9.32, 18.35], [-1.54, 8.18, 18.33], [-0.43, 10.46, 18.36], [2.44, 7.63, 20.13], [-2.07, 9.89, 20.13], [1.32, 5.36, 20.13], [-0.95, 6.5, 20.13], [0.18, 8.76, 20.14], [3.04, 5.94, 21.91], [1.92, 9.33, 21.91], [0.78, 7.06, 21.92], [-1.49, 8.2, 21.92], [-0.35, 10.47, 21.91], [0.25, 8.78, 23.65], [-0.91, 6.5, 23.72], [-2.02, 9.93, 23.71], [1.4, 5.39, 23.71], [2.52, 7.62, 23.71], [2.75, 0.15, 14.57]]}, "notes_on_the_results": {"doubts": ["For In in place of Cu, with one Cu vacancy, at the boundary: at its highest point in either direction the two sides have sheared by 0.4 Å, which one defect couldn't do to a wide boundary, so that barrier may depend on the cell's width.", "For In in place of Cu, with one Cu vacancy, at the boundary: its highest hop along [310] moves 4 atoms at once, by 6.7 Å in all, in a cell only 8.0 Å wide, so its barrier may depend on that width.", "For In as an interstitial, or on a site beside an interstitial Cu atom, at the boundary: its highest hop along [310] moves 5 atoms at once, by 7.6 Å in all, in a cell only 8.0 Å wide, so its barrier may depend on that width.", "For In as an interstitial, or on a site beside an interstitial Cu atom, at the boundary: its highest hop along [-130] moves 5 atoms at once, by 7.6 Å in all, in a cell only 8.0 Å wide, so its barrier may depend on that width."]}, "run_times": ["search for forms and paths on the learned potential PET-MAD, 32 runs (107 to 151 atoms): 2 to 5,518 s each on 8 vCPUs (AMD EPYC, Intel Xeon).", "search for forms and paths on the learned potential PET-MAD, 3 runs (149 to 151 atoms): 59 to 8,743 s each on 16 vCPUs (AMD EPYC).", "force constants on the learned potential PET-MAD, from which DFT's optimiser starts, 47 runs (149 to 151 atoms): 39 to 322 s each on 8 vCPUs (AMD EPYC, Intel Xeon).", "r²SCAN relaxations of forms, paths and saddles in the DFT code, 58 runs (149 to 151 atoms): 9 to 168 s each on one H100.", "r²SCAN relaxations of forms, paths and saddles in the DFT code (150 atoms): 169 s on 16 vCPUs (Intel Xeon 6975P-C).", "r²SCAN single point, with a search for lower electronic states, in the DFT code, 27 runs (107 to 151 atoms): 34 to 67 s each on one H100.", "PBEsol stresses of the perfect crystal, for its lattice, in the DFT code (1 atoms): 4 s on 16 vCPUs (AMD EPYC).", "PBEsol single point, with a search for lower electronic states, in the DFT code, 12 runs (149 to 151 atoms): 25 to 34 s each on one H100.", "RPBE stresses of the perfect crystal, for its lattice, in the DFT code (1 atoms): 5 s on 16 vCPUs (AMD EPYC).", "RPBE single point, with a search for lower electronic states, in the DFT code, 12 runs (149 to 151 atoms): 27 to 38 s each on one H100.", "r²SCAN single point, with a search for lower electronic states, in the DFT code, 5 runs (107 to 150 atoms): 30 to 59 s each on one H200.", "PBEsol single point, with a search for lower electronic states, in the DFT code (150 atoms): 23 s on one H200.", "RPBE single point, with a search for lower electronic states, in the DFT code (150 atoms): 24 s on one H200.", "r²SCAN relaxations of forms, paths and saddles in the DFT code, 5 runs (107 to 108 atoms): 109 to 259 s each on 8 vCPUs (AMD EPYC).", "PBEsol single point, with a search for lower electronic states, in the DFT code, 4 runs (107 to 108 atoms): 311 to 441 s each on 8 vCPUs (AMD EPYC).", "RPBE single point, with a search for lower electronic states, in the DFT code, 4 runs (107 to 108 atoms): 323 to 346 s each on 8 vCPUs (AMD EPYC).", "r²SCAN single point, with a search for lower electronic states, in the DFT code (108 atoms): 371 s on 16 vCPUs (AMD EPYC)."]}